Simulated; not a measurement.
{"formula": "YNiSn2", "space_group": "Cmcm", "property": "orbital make-up of the electronic states", "method": {"name": "r²SCAN, with Löwdin's projections of the states", "program": "our DFT code", "known_error": "In our tests on 61 crystals, our DFT code and VASP agreed within 0.05 eV on a centre and 1 point on a share nine times in ten, but another choice of orbitals often changes a share by 10 to 60% of itself, and typically moves a centre by 0.1 eV, or by 0.3 for an early metal's d and 0.7 for a metal's p."}, "notes": ["Our DFT code projects the states on free atoms' orbitals, made orthogonal by Löwdin's method, and our own script averages over energy, so counts and shares are approximate.", "A shell's centre is the mean energy of the middle 80% of its filled states, over all its element's atoms, and its marks are the means around their 10% and 90% points. Its count includes its share of the bonds, so a formally empty shell has one too.", "Energies are from the Fermi level, and states are counted down to −12 eV, or −17 for Y 4d, Sn 5s and Sn 5p. A shell may have gaps between its marks, so its centre is a mean and needn't be a level. Weight in a distant band can pull a mark far out, and the centre too.", "Densities of states are of both spins, and are converged to about 5%, except beside narrow peaks and in dips. Those at the Fermi level are averaged over about 0.1 eV, so beside a steep edge they take in its tail.", "The rest of the states lies in shells that aren't named, such as most elements' outer s, or in no orbital, as between the atoms. Most metals' empty p shells aren't projected on, so their neighbours' counts and shares take in part of that weight.", "The d shell of Y is wide enough to take in part of the neighbours' states, so its weight in the filled states and at the Fermi level can be too high.", "These states are calculated without spin–orbit coupling, which would split Sn 5p."], "caution": "The crystal's structure or ground state is in some doubt; see the notes after the results.", "values": {"filled_shells": {"Y 4d": {"electrons_per_atom": 2.1, "centre_eV": -2.44, "lower_mark_eV": -7.2, "upper_mark_eV": -0.4}, "Ni 3d": {"electrons_per_atom": 9.0, "centre_eV": -2.1, "lower_mark_eV": -3.3, "upper_mark_eV": -1.1}, "Sn 5s": {"electrons_per_atom": 1.3, "centre_eV": -8.19, "lower_mark_eV": -10.5, "upper_mark_eV": -3.9}, "Sn 5p": {"electrons_per_atom": 2.9, "centre_eV": -3.46, "lower_mark_eV": -7.4, "upper_mark_eV": -1.0}}, "states_at_the_fermi_level_per_eV_per_atom": 0.41, "mean_states_per_eV_per_atom_in_ranges_from_the_fermi_level": {"−1.5 to 0 eV": 0.6, "−0.3 to 0 eV": 0.38, "0 to 0.3 eV": 0.38, "0 to 1.5 eV": 0.41}, "shares_at_the_fermi_level_percent": {"Y 4d": 38, "Ni 3d": 27, "Sn 5p": 26, "Sn 5s": 3, "the rest": 5}, "states_at_the_fermi_level_per_eV_per_atom_of_its_element": {"Y 4d": 0.61, "Ni 3d": 0.44, "Sn 5s": 0.027, "Sn 5p": 0.21}}, "structure": {"cell": {"a": 4.276, "b": 18.65, "c": 4.387}, "sites": [["Y", "4c", 0, 0.1101, 0.25], ["Ni", "4c", 0, 0.3234, 0.25], ["Sn", "4c", 0, 0.4537, 0.25], ["Sn", "4c", 0, 0.7483, 0.25]], "relaxed_in": "r²SCAN", "starting_structure": "a guess, made by putting other elements into a known structure and scaling its cell"}, "ground_state": {"method": "r²SCAN", "program": "our DFT code", "energy_above_hull_meV_per_atom": 60, "magnetic_order": "none"}, "notes_on_the_results": {"notes": ["Within 1.5 eV of the Fermi level the density of states, per eV and atom and averaged over about 0.1 eV, is highest (0.99) at the lower end of that range. Within 1.5 eV of the Fermi level it is lowest (0.17) at +0.80 eV.", "The remaining notes are on the crystal's structure and ground state.", "The crystal lies 60 meV per atom above another structure of this formula, one from the Materials Project in space group Pnma."]}, "run_times": {"this_property": ["Our DFT code, r²SCAN single point with density of states (8 atoms, 648 k-points, 3,840-point k-mesh for the density of states): 1.7 min on 16 vCPUs (Intel Xeon)."]}}